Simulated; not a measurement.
{"formula": "BaNiSn3", "space_group": "Pmn2_1", "property": "Bader charges", "method": {"name": "r²SCAN, with Bader's analysis of the density", "program": "our DFT code", "known_error": "In our tests on over 100 crystals, our DFT code's and VASP's mean charges of an element differed by 0.01 e in the median, and by about 0.3 e at most, in perchlorates, where our DFT code's match a calculation with all the electrons."}, "notes": ["Sites are numbered by element in the order of the structure's list, and are given only where an element's atoms differ by 0.05 e or more.", "A Bader charge is not an oxidation state: in a salt it's usually smaller, and in an alloy it also counts how the atoms share the space.", "Our own script averages the atoms' charges, and gives any maximum of the density on a bond between two like atoms of a non-metal or metalloid to those atoms.", "Electrons between the atoms, as in an electride, count as an atom's unless the density has a maximum there.", "The values leave out spin–orbit coupling.", "The remaining notes are on the crystal's structure and ground state.", "Another structure of this formula, one from the Materials Project in space group I4mm, lies 86 meV per atom below the crystal."], "values": {"mean_charges_e": {"Ba": 1.21, "Ni": -0.61, "Sn": -0.2}, "charges_of_unlike_sites_e": {"Sn1": -0.38, "Sn2": -0.11}, "mean_basin_volumes_Å3": {"Ba": 27.6, "Ni": 17.5, "Sn": 30.4}}, "structure": {"cell": {"a": 6.726, "b": 6.599, "c": 6.138}, "sites": [["Ba", "2a", 0, 0.1262, 0], ["Ni", "2a", 0, 0.5902, 0.2501], ["Sn", "2a", 0, 0.8145, 0.5686], ["Sn", "4b", 0.2441, 0.3592, 0.4538]], "relaxed_in": "r²SCAN", "starting_structure": "a calculated one from the Alexandria database"}, "ground_state": {"method": "r²SCAN", "program": "our DFT code", "energy_above_hull_meV_per_atom": 96, "magnetic_order": "none"}, "run_times": {"this_property": ["Our DFT code, r²SCAN single point with Bader charges (10 atoms, 336 k-points): 98 s on 4 vCPUs (Intel Xeon)."]}}